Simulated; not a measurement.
{"step": "Ru(cymene)(chd)* → Ru(cyclo[C(CH(CH3)2)CHCHC(CH2)CHCH])(chd)* + H*", "covered_by": "NH*, 6 in the cell, or 3.8 a nm²", "abbreviations": {"cymene": "p-cymene, C10H14", "chd": "1,3-cyclohexadiene, C6H8"}, "face": "Ru(0001)", "about": "Part of a network of reactions for the thermal atomic layer deposition of Ru on itself. The slab was cut from the crystal at rev-vdW-DF2's lattice (a = 2.711, c = 4.276 Å), and is 6.4 Å thick, with its lowest 50% of atoms held. In rev-vdW-DF2's tests of this slab with Cl, CO and an adatom, a finer k-mesh than the energies' moved an energy of adsorption by up to 0.01 eV (0.5%), a wider cell (where the site was the same) by 0.01 eV (0.6%), and more held layers by 0.07 eV (3.3%), where the percentages are of those energies' mean size.", "method": "Plane-wave PAW DFT in our DFT code. rev-vdW-DF2 made the structures and vibrations, from starts that learned potentials proposed, and r²SCAN+rVV10, optB88-vdW and RPBE are single points on those structures. optB88-vdW is close kin to rev-vdW-DF2, so their agreement shows little. RPBE has no dispersion, so it binds large fragments too weakly, to the slab and to each other. A star marks what is adsorbed. Energies are electronic, with no zero-point energy unless they say so. PET-MAD ran with D3 dispersion. The slab is Ru100, with its lowest 50 atoms held, in a cell of 1.59 nm² by 27.5 Å, with a dipole correction. Its k-mesh is 2×2 shifted for structures and 3×3 shifted for energies, which are extrapolated from a Gaussian smearing of 0.2 eV. Each energy had a search for lower electronic states. rev-vdW-DF2's also tested for a magnet, and the other methods have spin only where it found one. In a bond or a structure the slab's atoms are marked (s) and the layer's (l), and z is from the slab's highest atom under the layer alone. Atoms count as bonded within 1.22 times the sum of their covalent radii plus 0.1 Å, and hollows of different stacking aren't told apart. Wavenumbers are with the slab held still, so by the reduced mass the stretch of a bond to one of its atoms is too low, by up to about half where that atom is much the lighter. The layer is held still too, so the stretch of a heavy atom's bond to one of its light atoms can be several times too low. The layer's copies are spectators, and whatever the equation names is added to them. Every structure has that same count, which stay whole on the slab but are arranged anew, and its energy is taken against the layer alone, as its own search arranged it, which needn't be the lowest way. What is added can squeeze the spectators into the rest of a small cell, which can cost more than on a wide face at this coverage. Only a metal atom that is added, bare or in a complex, may bond to spectators, and not if one of its ligands is their like. Any other bond to one counts as another species, and so as another step. Whether such a layer would form, or last at a process's temperature, isn't tested here. Each reactant and product is at its lowest found, in a cell of its own with the whole layer. But Ru(cymene)(chd)* was sought by landing the free molecule, so a lower form may lie behind a barrier. A path may pass through such a form, and the values still count from the given one.", "the_layer_alone_in_rev-vdW-DF2": {"copies_by_their_bonds": {"N to 3 Ru": 6}}, "search": "The learned potential PET-MAD began 18 scans and 40 guesses with the bonds half made, tried tops in 64 further arrangements of the spectators, and refined the lowest. DFT tried 3 of its lowest paths, and a lower one may exist. Moves between sites, of the spectators too, are taken to be faster than the step.", "known_errors": ["Against 15 barriers of small molecules on Ru, Rh, Ir and NiAl, derived from measurements (three are those of functionals that match molecular beams, one of them RPBE), the mean absolute error was 0.41 eV (46% of the mean size) in rev-vdW-DF2, 0.50 (55%) in r²SCAN+rVV10, 0.35 (39%) in optB88-vdW and 0.16 (18%) in RPBE. On average rev-vdW-DF2 put the 7 from the gas 0.56 eV (77%) too low, the 5 splittings on the surface 0.29 eV (31%) too low and the 3 recombinations 0.28 eV (22%) too high. In rev-vdW-DF2, 29 differences between them of over 0.2 eV (0.87 on average) were 58% off, and 86% had the right sign. So rev-vdW-DF2 missed our pass mark (0.2 eV and 25%, with differences under 50% off and 85% right in sign). RPBE met it. Trends between faces are barely tested. No measured case had a halogen, a precursor or a large ligand, or was on Mo or a silicide.", "In all 26 whole reactions that were checked against tabulated enthalpies (of metal halides, carbonyls and RuO₄), all four methods put the way from the gaseous precursor to the film too far uphill, by a mean 1.6 to 1.9 eV a molecule (47% to 57% of the mean size). Their spread doesn't show this error, and how it's shared among the steps is unknown.", "That check is of clean faces. Among spectators only two values were checked, water's binding among O on Ru and CO's barrier to burning among O on Rh (with 0.44 of a layer, against the measured 0.5), and the mean absolute error was 0.18 eV (20% of the mean size) in rev-vdW-DF2, 0.33 (37%) in r²SCAN+rVV10, 0.18 (21%) in optB88-vdW and 0.27 (30%) in RPBE. These are too few for a pass.", "A lower arrangement may exist. A fragment that is no step's reactant has seldom had such a start.", "Of 161 random states and tops on covered faces, a search twice as long from another seed found one lower by over 0.1 eV for 29 (18%), by 1.12 eV at most, and only a higher one for 25. It found one for 1 of the 2 that had none.", "In 14 random cases with no spin in the narrower cells, VASP's r²SCAN+rVV10 gave the saddles' heights over their two ends within 0.008 eV of this program's on average (1.0% of their mean size), and 0.04 eV at worst."], "outcome": "The top is a saddle that was converged on DFT's forces, with a negative curvature along its mode. DFT relaxations from its two sides gave the structures before and after it. Those could stop at 0.05 eV/Å, so either may be a shelf and no true minimum.", "top_above_the_reactants_eV": {"covered": {"rev-vdW-DF2": 0.38, "r²SCAN+rVV10": 0.2, "optB88-vdW": 0.74, "RPBE": 1.86, "range": "1.66 eV, 209% of their mean size (0.54 eV without RPBE)"}, "clean": {"rev-vdW-DF2": 0.35, "r²SCAN+rVV10": 0.37, "optB88-vdW": 0.42, "RPBE": 0.42}}, "top_above_the_free_molecule_eV": {"covered": {"rev-vdW-DF2": -0.7, "r²SCAN+rVV10": -1.13, "optB88-vdW": -0.61, "RPBE": 2.33, "range": "3.46 eV, 290% of their mean size (0.52 eV without RPBE)", "signs": "differ, but only by RPBE's"}, "clean": {"rev-vdW-DF2": -1.49, "r²SCAN+rVV10": -1.97, "optB88-vdW": -1.34, "RPBE": 1.45}}, "rise_of_the_top_from_the_clean_face_eV": {"rev-vdW-DF2": 0.79, "r²SCAN+rVV10": 0.84, "optB88-vdW": 0.73, "RPBE": 0.88, "range": "0.15 eV, 19% of their mean size (0.11 eV without RPBE)", "signs": "agree"}, "rates": {"about": "By transition-state theory, at kT/h over the highest in free energy of the top and the two sides, with no tunnelling, diffusion or count of equivalent paths. Where two fragments meet, a constant is per site, and is to be multiplied by both coverages. The adsorbate's atoms vibrate harmonically on a rigid slab, with imaginary modes and those under 50 cm⁻¹ raised to that, which understates the entropy of what is loosely bound. They leave out the layer's own vibrations and the entropy of its arrangements. The products apart have no energy here, so no rise to them is counted.", "°C": [200, 300, 400], "forward": {"rev-vdW-DF2_zero_point_change_to_the_top_eV": -0.23, "rev-vdW-DF2_prefactor_over_the_top_at_300_°C_per_s": "1.8e+12", "log10_rate_constant_per_s": {"rev-vdW-DF2": [10.6, 10.9, 11.2], "r²SCAN+rVV10": [12.5, 12.5, 12.5], "optB88-vdW": [6.8, 7.8, 8.6], "RPBE": [-5.2, -2.1, 0.1], "range": [17.7, 14.6, 12.4], "range_without_RPBE": [5.7, 4.7, 3.9]}}, "from_the_gas": {"about": "Of an ideal gas that is trapped at every collision, and then either leaves or takes this step, on 15 sites a nm². It assumes a free way to where the path begins, which may be a ready hole in the layer, so the real chance may be orders of magnitude lower.", "collisions_per_site_and_s_at_10_Pa": [4500.0, 4100.0, 3800.0], "log10_chance_per_collision_if_the_way_in_is_free": {"rev-vdW-DF2": [0.0, 0.0, -0.1], "r²SCAN+rVV10": [0.0, 0.0, 0.0], "optB88-vdW": [0.0, -0.1, -0.4], "RPBE": [-29.2, -25.1, -22.1], "range": [29.2, 25.1, 22.1], "range_without_RPBE": [0.0, 0.1, 0.4]}}}, "in_rev-vdW-DF2": {"apart": {"Ru(cymene)(chd)*": "no bond to the slab"}, "along_the_path": {"before": {"eV_against_the_top_on_the_structures_mesh": -0.2, "parting_C2–H5_Å": 1.14, "bonded": "H to 1 Ru; C to 1 Ru (×3)"}, "top": {"eV_against_the_top_on_the_structures_mesh": 0.0, "parting_C2–H5_Å": 1.43, "bonded": "C to 1 Ru (×4); H to 1 Ru"}, "after": {"eV_against_the_top_on_the_structures_mesh": -0.61, "parting_C2–H5_Å": 2.33, "bonded": "C to 1 Ru (×4); H to 3 Ru"}}, "at_the_top": {"bonds_to_the_slab_Å": {"C2–Ru(s)": [2.3], "H5–Ru(s)": [1.7], "C7–Ru(s)": [2.33], "C11–Ru(s)": [2.54], "C24–Ru(s)": [2.24]}, "own_bonds_Å": {"Ru1–C6": 2.29, "C2–C6": 1.48, "Ru1–C7": 2.28, "C6–C7": 1.46, "Ru1–C9": 2.22, "C7–C9": 1.45, "Ru1–C11": 2.31, "C9–C11": 1.45, "C11–C12": 1.53, "C12–C14": 1.53, "C12–C18": 1.53, "Ru1–C22": 2.25, "C11–C22": 1.45, "Ru1–C24": 2.27, "C6–C24": 1.47, "C22–C24": 1.47, "Ru1–C26": 2.14, "Ru1–C28": 2.13, "C26–C28": 1.43, "Ru1–C30": 2.15, "C28–C30": 1.44, "C30–C32": 1.52, "C32–C35": 1.54, "Ru1–C38": 2.16, "C26–C38": 1.43, "C35–C38": 1.52}, "bader_charge_e": -0.24, "bader_charges_e": {"Ru1": 0.62, "C2": -0.1, "C6": -0.09, "C7": -0.18, "C9": -0.1, "C11": -0.11, "C12": 0.07, "C14": 0.01, "C18": 0.03, "C22": -0.15, "C24": -0.19, "C26": -0.11, "C28": -0.11, "C30": -0.1, "C32": 0.06, "C35": 0.06, "C38": -0.11}, "work_function_eV": {"the_layer_alone": 4.18, "with_it": 3.58}, "wavenumbers_cm-1": "845i 32 39 43 54 74 78 92 100 126 134 142 165 180 201 222 261 270 296 311 337 348 375 388 399 401 418 426 442 453 476 514 540 560 585 595 612 656 729 762 781 783 809 826 831 839 847 848 859 865 881 885 911 935 944 980 994 995 1007 1019 1048 1075 1094 1099 1100 1107 1122 1123 1154 1160 1176 1218 1219 1239 1245 1255 1281 1295 1300 1307 1337 1357 1360 1380 1384 1388 1409 1411 1415 1421 1431 1436 1438 1449 1453 1760 2610 2888 2891 2904 2933 2950 2955 2958 2965 3001 3007 3015 3018 3020 3026 3060 3061 3063 3071 3076 3124", "to_the_nearest_spectators_Å": ["H20–H(l) 2.09", "H4–H(l) 2.39", "H25–N(l) 2.59"], "structure_Å": "Ru1 0.00 0.00 3.99; C2 0.09 -2.74 2.20; H3 1.04 -3.04 2.67; H4 -0.76 -3.14 2.78; H5 0.07 -3.85 1.30; C6 -0.01 -1.28 2.09; C7 -1.31 -0.62 2.23; H8 -2.18 -1.24 2.45; C9 -1.41 0.80 2.47; H10 -2.40 1.20 2.69; C11 -0.26 1.68 2.43; C12 -0.40 3.15 2.87; H13 -0.68 3.74 1.96; C14 0.92 3.75 3.36; H15 0.76 4.80 3.64; H16 1.69 3.74 2.58; H17 1.30 3.21 4.24; C18 -1.53 3.39 3.88; H19 -1.39 2.80 4.79; H20 -2.51 3.15 3.45; H21 -1.54 4.46 4.14; C22 1.02 1.03 2.28; H23 1.94 1.60 2.43; C24 1.18 -0.42 2.09; H25 2.15 -0.86 2.34; C26 0.06 0.74 6.00; H27 -0.24 1.76 6.26; C28 -0.89 -0.32 5.90; H29 -1.95 -0.16 6.08; C30 -0.32 -1.56 5.43; H31 -1.04 -2.35 5.16; C32 1.00 -2.05 5.98; H33 0.85 -2.47 7.00; H34 1.37 -2.89 5.36; C35 2.03 -0.91 6.01; H36 2.87 -1.13 5.33; H37 2.48 -0.80 7.02; C38 1.39 0.40 5.59; H39 2.09 1.24 5.46; Ru(s) 0.01 -2.88 -0.10; Ru(s) -1.41 -0.55 -0.10; Ru(s) -0.01 1.80 -0.09; Ru(s) 1.35 -0.53 -0.13; H(l) -4.11 2.67 2.21; H(l) -2.67 -4.45 2.19; N(l) 4.13 -2.05 1.17"}}, "notes": ["Ru(cymene)(chd)* is bound differently on the clean face (C to 1 Ru (×3); H to 1 Ru), so the two faces' values are of unlike states.", "In RPBE the reactant lies above the free molecule at this structure, so barriers and rates from that state mean little there."], "doubts": ["The barrier to getting through the layer from the gas has no estimate here, and may be what limits this step."], "run_times": ["a search for a fragment's layers with the learned potential PET-MAD (162 atoms): 2,599 s on 16 vCPUs (AMD EPYC).", "anneals by molecular dynamics, and relaxations with a learned potential, and not DFT (112 atoms): 93 s on one shared H100.", "relaxations with a learned potential, and not DFT (112 atoms): 1 s on one shared H100.", "rev-vdW-DF2 relaxation of a slab in our DFT code, 4 runs (112 atoms): 84 to 139 s each on 16 vCPUs (AMD EPYC).", "rev-vdW-DF2 single point on a slab in our DFT code, with a search for lower electronic states, 3 runs (112 atoms): 53 to 820 s each on 16 vCPUs (AMD EPYC).", "a search for a fragment's poses with the learned potential PET-MAD (139 atoms): 688 s on 16 vCPUs (AMD EPYC).", "a search for a step's saddles with the learned potential PET-MAD, 2 runs (139 to 151 atoms): 1,755 to 2,161 s each on 16 vCPUs (AMD EPYC, Intel Xeon).", "a search for a fragment's poses among spectators with the learned potential PET-MAD (151 atoms): 541 s on 16 vCPUs (AMD EPYC).", "rev-vdW-DF2 search for a saddle and its ends in our DFT code, with the learned potential PET-MAD choosing the steps (151 atoms): 2,608 s on 16 vCPUs (Intel Xeon).", "r²SCAN+rVV10 single point on a slab in our DFT code, with a search for lower electronic states, 2 runs (112 to 151 atoms): 317 to 1,446 s each on 16 vCPUs (AMD EPYC, Intel Xeon).", "optB88-vdW single point on a slab in our DFT code, with a search for lower electronic states, 2 runs (112 to 151 atoms): 142 to 424 s each on 16 vCPUs (AMD EPYC, Intel Xeon).", "RPBE single point on a slab in our DFT code, with a search for lower electronic states, 2 runs (112 to 151 atoms): 80 to 228 s each on 16 vCPUs (AMD EPYC, Intel Xeon).", "a run of our DFT code that needed more memory (151 atoms): 474 s on 16 vCPUs (AMD EPYC).", "rev-vdW-DF2 single point on a slab in our DFT code, with a search for lower electronic states (151 atoms): 408 s on 32 vCPUs (AMD EPYC).", "rev-vdW-DF2 force constants of an adsorbate by finite differences in our DFT code, 7 runs (151 atoms): 1,116 to 2,601 s each on 16 vCPUs (AMD EPYC, Intel Xeon)."]}